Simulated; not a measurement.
{"formula": "AcP5", "space_group": "P2_1/m", "property": "band gap", "method": {"name": "HSE06, without phonons or spin–orbit coupling, but for the values that name the coupling", "program": "dft", "known_error": "In our tests on 27 semiconductors to which it gave under 1 eV, HSE06 missed the measured gap by 0.2 eV on average."}, "notes": ["The change that spin–orbit coupling makes to the gap is from HSE06 made self-consistent with it.", "Coordinates of k are in the reciprocal axes of the conventional cell."], "structure": {"cell": {"a": 5.226, "b": 9.822, "c": 5.657, "beta": 103.29}, "sites": [["Ac", "2e", 0.0259, 0.25, 0.3645], ["P", "2e", 0.3129, 0.25, 0.9253], ["P", "4f", 0.3074, 0.5367, 0.3942], ["P", "4f", 0.3868, 0.5878, 0.0475]], "relaxed_in": "r²SCAN", "starting_structure": "a calculated one from the Alexandria database"}, "values": {"band_gap_eV": 0.49, "gap_type": "indirect", "valence_top_at": "zone-boundary point k = (0.5, 0, 0)", "conduction_bottom_at": "zone-boundary point k = (0, 0, 0.5)", "least_direct_gap_eV": 1.19, "least_direct_gap_at": "zone-boundary point k = (0.5, 0, 0)", "band_gap_with_spin_orbit_eV": 0.47, "least_direct_gap_with_spin_orbit_eV": 1.17}, "ground_state": {"method": "r²SCAN", "program": "dft", "energy_above_hull_meV_per_atom": 0, "band_gap_eV": 0.13, "band_gap_with_spin_orbit_eV": 0.12, "magnetic_order": "none"}, "run_times": {"this_property": ["HSE06 single point with band energies, 2 runs (12 atoms): 12 s (12 k-points, bands at 1 k-point) and 56 s (60 k-points, bands at 5 k-points) on 16 vCPUs (Intel Xeon).", "HSE06+SOC single point with band energies (12 atoms, 12 k-points, bands at 1 k-point): 4.7 min on 32 vCPUs (Intel Xeon).", "Together these used 2.8 vCPU-hours."]}}